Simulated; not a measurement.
{"material": "monolayer phosphorene on Sc(0001)", "family": "contacts to monolayer semiconductors", "design": {"channel": "phosphorene", "contact": "Sc", "face": null}, "system": "monolayer phosphorene on Sc(0001)", "channel": "phosphorene", "contact": "Sc", "contact_structure": "hcp", "contact_face": "(0001)", "method": "One unstrained sheet on a slab of the contact, relaxed in r²SCAN+rVV10 by our DFT code, with 0.1 eV of Gaussian smearing, from a structure that the learned potential PET-MAD had chosen and relaxed. The free sheet's HSE06 band edges, with spin–orbit shifts from r²SCAN in VASP, are placed by the electrostatic potential at the sheet's innermost atoms. The values are the cells' weighted mean.", "check_against_measurements": {"summary": "Against published spectra of 18 monolayers on clean conductors (such as those of Bruix et al.), hole barriers were 0.20 eV off (root mean square, and 0.64 at worst), and the change from one channel to another 0.13 eV off, while three monolayer transistors' electron barriers (Xing et al. and Liu et al.) were 0.16 to 0.63 eV under the calculated ones. The change from one contact to another is much less sure: in those spectra it was 0.23 eV off, no better than predicting no change (0.20), and in devices, mostly of thicker flakes that were calculated as one sheet, it was 0.34 eV off against 0.42, a gain that rests on one laboratory's series, with only 5 of 14 large calculated changes measured at half their size or more. One more measured contact gave no result, as its relaxation didn't settle. A later comparison, with one spectrum each of MoSSe, WSSe, PtTe₂, phosphorene, arsenene and PbI₂ (such as that of Sakano et al.), was worse: their hole barriers were 0.38 eV off (0.73 for phosphorene), and a change of channel 0.41 eV, against 0.73 for predicting none. Beyond those, only the dichalcogenides of Mo and W, PtSe₂, InSe and GaSe were compared. The other properties, the metallic compounds and most of the other contacts weren't.", "properties": {"electron barrier": {"bar": "missed, with an error of 0.23 eV in a change of contact in spectra, against 0.20 for predicting no change, though it met the bar in devices and, over all the spectra, for a change of channel", "least_change_taken_as_resolved": "0.45 eV"}, "hole barrier": {"bar": "missed, with an error of 0.23 eV in a change of contact in spectra, against 0.20 for predicting no change, though it met the bar in devices and, over all the spectra, for a change of channel", "least_change_taken_as_resolved": "0.45 eV"}}, "failed": {"a barrier's change between two contacts, against spectra": "an error in a change of 0.23 eV, against a bar of 0.40 and 0.20 for predicting no change, though it beat that against devices"}}, "limits": "This is an ideal, clean and static contact to an undoped sheet, unlike a metal that is evaporated straight onto one. The free sheet's edges are moved rigidly, which leaves out the contact's screening of the gap and the mixing of their states. Barriers read from transistors can be far lower. Only pure Fe, Co and Ni have spin, and no charge density wave is looked for, though a contact's free top layer can relax into one. The sheet can shift one thin slab's work function by up to about 0.3 eV.", "caution": "Some of these results are doubtful; see the notes after them.", "definitions": "The electron barrier is the sheet's conduction edge less the Fermi level, and the hole barrier the Fermi level less its valence edge. The spacing is between the two facing planes of atoms. The work of separation parts the two without letting either relax.", "free_sheet": {"structure": "black phosphorus", "lattice_A": [3.287, 4.587], "ionisation_energy_eV": 5.432, "electron_affinity_eV": 3.915}, "values": {"electron_barrier_eV": 0.636, "hole_barrier_eV": 0.881, "work_function_of_slab_underside_eV": 3.699, "vacuum_level_change_on_adding_sheet_eV": 0.922, "rigid_work_of_separation_J_per_m2": 3.674, "spacing_between_outer_planes_A": 1.978}, "cells": [{"contact_thickness": "4 planes", "contact_strains": [-0.0028, -0.0099], "area_A2": 75.37, "weight": 0.5, "values": {"electron_barrier_eV": 0.574, "hole_barrier_eV": 0.943, "work_function_of_slab_underside_eV": 3.684, "vacuum_level_change_on_adding_sheet_eV": 0.868, "rigid_work_of_separation_J_per_m2": 3.69, "spacing_between_outer_planes_A": 1.926}, "largest_force_eV_per_A": 0.025, "structure_from_learned_potential": {"cell_A": [[3.287, 0.0, 0.0], [0.0, 22.933, 0.0], [0.0, 0.0, 26.527]], "symbols": ["P", "P", "P", "P", "P", "P", "P", "P", "P", "P", "P", "P", "P", "P", "P", "P", "P", "P", "P", "P", "Sc", "Sc", "Sc", "Sc", "Sc", "Sc", "Sc", "Sc", "Sc", "Sc", "Sc", "Sc", "Sc", "Sc", "Sc", "Sc", "Sc", "Sc", "Sc", "Sc", "Sc", "Sc", "Sc", "Sc", "Sc", "Sc", "Sc", "Sc", "Sc", "Sc", "Sc", "Sc"], "positions_A": [[3.279, 4.49, 18.825], [4.922, 5.932, 18.957], [4.918, 6.65, 16.776], [3.275, 8.166, 16.826], [3.272, 9.026, 19.021], [4.916, 10.439, 18.898], [4.916, 11.252, 16.678], [3.266, 12.791, 16.935], [3.281, 13.168, 19.317], [4.923, 14.528, 19.528], [3.284, 15.944, 16.997], [1.639, 17.435, 16.63], [1.646, 18.187, 18.837], [3.288, 19.603, 18.99], [3.285, 20.483, 16.826], [1.639, 22.001, 16.798], [1.647, 22.732, 18.976], [3.292, 24.174, 18.827], [3.282, 24.715, 16.659], [3.281, 26.88, 16.648], [1.642, 19.831, 14.807], [-0.005, 17.136, 14.509], [1.634, 14.358, 15.187], [-0.008, 11.522, 14.523], [1.634, 8.838, 14.811], [-0.01, 5.797, 14.805], [1.642, 2.845, 14.907], [-0.008, -0.077, 14.81], [1.643, 18.155, 12.149], [3.287, 15.288, 12.149], [1.643, 12.422, 12.149], [3.287, 9.555, 12.149], [1.643, 6.689, 12.149], [3.287, 3.822, 12.149], [1.643, 0.956, 12.149], [3.287, 21.022, 12.149], [1.643, 20.066, 9.544], [0.0, 17.2, 9.544], [1.643, 14.333, 9.544], [0.0, 11.466, 9.544], [1.643, 8.6, 9.544], [0.0, 5.733, 9.544], [1.643, 2.867, 9.544], [0.0, 0.0, 9.544], [1.643, 18.155, 7.0], [3.287, 15.288, 7.0], [1.643, 12.422, 7.0], [3.287, 9.555, 7.0], [1.643, 6.689, 7.0], [3.287, 3.822, 7.0], [1.643, 0.956, 7.0], [3.287, 21.022, 7.0]]}, "structure_after_dft": {"cell_A": [[3.287, 0.0, 0.0], [0.0, 22.933, 0.0], [0.0, 0.0, 26.527]], "symbols": ["P", "P", "P", "P", "P", "P", "P", "P", "P", "P", "P", "P", "P", "P", "P", "P", "P", "P", "P", "P", "Sc", "Sc", "Sc", "Sc", "Sc", "Sc", "Sc", "Sc", "Sc", "Sc", "Sc", "Sc", "Sc", "Sc", "Sc", "Sc", "Sc", "Sc", "Sc", "Sc", "Sc", "Sc", "Sc", "Sc", "Sc", "Sc", "Sc", "Sc", "Sc", "Sc", "Sc", "Sc"], "positions_A": [[3.288, 4.49, 18.806], [4.932, 5.954, 18.942], [4.932, 6.588, 16.751], [3.288, 8.146, 16.801], [3.288, 8.983, 18.927], [4.931, 10.434, 18.8], [4.931, 11.238, 16.599], [3.288, 12.818, 16.929], [3.287, 13.179, 19.294], [4.931, 14.585, 19.41], [3.288, 15.939, 17.035], [1.645, 17.453, 16.622], [1.645, 18.242, 18.772], [3.288, 19.698, 18.911], [3.288, 20.522, 16.775], [1.645, 22.079, 16.755], [1.645, 22.712, 18.941], [3.288, 24.182, 18.81], [3.288, 24.662, 16.65], [3.288, 26.962, 16.636], [1.645, 19.821, 14.853], [0.002, 17.105, 14.537], [1.645, 14.354, 15.278], [0.001, 11.587, 14.508], [1.644, 8.891, 14.88], [0.001, 5.841, 14.805], [1.645, 2.861, 14.963], [0.001, -0.072, 14.812], [1.643, 18.155, 12.159], [3.287, 15.288, 12.159], [1.643, 12.422, 12.159], [3.287, 9.555, 12.159], [1.643, 6.689, 12.159], [3.287, 3.822, 12.159], [1.643, 0.956, 12.159], [3.287, 21.022, 12.159], [1.643, 20.066, 9.547], [0.0, 17.2, 9.547], [1.643, 14.333, 9.547], [0.0, 11.466, 9.547], [1.643, 8.6, 9.547], [0.0, 5.733, 9.547], [1.643, 2.867, 9.547], [0.0, 0.0, 9.547], [1.643, 18.155, 7.007], [3.287, 15.288, 7.007], [1.643, 12.422, 7.007], [3.287, 9.555, 7.007], [1.643, 6.689, 7.007], [3.287, 3.822, 7.007], [1.643, 0.956, 7.007], [3.287, 21.022, 7.007]]}}, {"contact_thickness": "5 planes", "contact_strains": [-0.0028, -0.0099], "area_A2": 75.37, "weight": 0.5, "values": {"electron_barrier_eV": 0.698, "hole_barrier_eV": 0.819, "work_function_of_slab_underside_eV": 3.713, "vacuum_level_change_on_adding_sheet_eV": 0.976, "rigid_work_of_separation_J_per_m2": 3.659, "spacing_between_outer_planes_A": 2.03}, "largest_force_eV_per_A": 0.025, "structure_from_learned_potential": {"cell_A": [[3.287, 0.0, 0.0], [0.0, 22.933, 0.0], [0.0, 0.0, 29.271]], "symbols": ["P", "P", "P", "P", "P", "P", "P", "P", "P", "P", "P", "P", "P", "P", "P", "P", "P", "P", "P", "P", "Sc", "Sc", "Sc", "Sc", "Sc", "Sc", "Sc", "Sc", "Sc", "Sc", "Sc", "Sc", "Sc", "Sc", "Sc", "Sc", "Sc", "Sc", "Sc", "Sc", "Sc", "Sc", "Sc", "Sc", "Sc", "Sc", "Sc", "Sc", "Sc", "Sc", "Sc", "Sc", "Sc", "Sc", "Sc", "Sc", "Sc", "Sc", "Sc", "Sc"], "positions_A": [[-0.08, 3.711, 21.584], [1.56, 5.119, 21.579], [1.542, 6.114, 19.441], [-0.117, 7.638, 19.63], [-0.146, 8.077, 22.006], [1.495, 9.42, 22.271], [1.42, 10.894, 19.225], [-0.258, 12.39, 19.497], [-0.312, 12.489, 21.807], [1.323, 13.901, 22.187], [1.158, 14.868, 20.117], [-0.517, 16.3, 19.976], [-0.688, 17.394, 21.95], [0.943, 18.784, 21.528], [0.44, 19.103, 19.348], [0.232, 21.245, 19.29], [0.095, 21.856, 21.464], [1.738, 23.301, 21.582], [1.703, 24.044, 19.416], [0.024, 25.588, 19.422], [1.903, 20.118, 17.519], [0.084, 17.218, 17.538], [1.48, 13.836, 17.738], [-0.16, 11.248, 17.071], [1.531, 8.594, 17.621], [-0.064, 5.775, 17.329], [1.647, 2.998, 17.298], [0.083, 0.137, 17.459], [1.643, 18.155, 14.803], [3.287, 15.288, 14.803], [1.643, 12.422, 14.803], [3.287, 9.555, 14.803], [1.643, 6.689, 14.803], [3.287, 3.822, 14.803], [1.643, 0.956, 14.803], [3.287, 21.022, 14.803], [1.643, 20.066, 12.174], [0.0, 17.2, 12.174], [1.643, 14.333, 12.174], [0.0, 11.466, 12.174], [1.643, 8.6, 12.174], [0.0, 5.733, 12.174], [1.643, 2.867, 12.174], [0.0, 0.0, 12.174], [1.643, 18.155, 9.541], [3.287, 15.288, 9.541], [1.643, 12.422, 9.541], [3.287, 9.555, 9.541], [1.643, 6.689, 9.541], [3.287, 3.822, 9.541], [1.643, 0.956, 9.541], [3.287, 21.022, 9.541], [1.643, 20.066, 7.0], [0.0, 17.2, 7.0], [1.643, 14.333, 7.0], [0.0, 11.466, 7.0], [1.643, 8.6, 7.0], [0.0, 5.733, 7.0], [1.643, 2.867, 7.0], [0.0, 0.0, 7.0]]}, "structure_after_dft": {"cell_A": [[3.287, 0.0, 0.0], [0.0, 22.933, 0.0], [0.0, 0.0, 29.271]], "symbols": ["P", "P", "P", "P", "P", "P", "P", "P", "P", "P", "P", "P", "P", "P", "P", "P", "P", "P", "P", "P", "Sc", "Sc", "Sc", "Sc", "Sc", "Sc", "Sc", "Sc", "Sc", "Sc", "Sc", "Sc", "Sc", "Sc", "Sc", "Sc", "Sc", "Sc", "Sc", "Sc", "Sc", "Sc", "Sc", "Sc", "Sc", "Sc", "Sc", "Sc", "Sc", "Sc", "Sc", "Sc", "Sc", "Sc", "Sc", "Sc", "Sc", "Sc", "Sc", "Sc"], "positions_A": [[-0.165, 3.825, 21.524], [1.477, 5.258, 21.543], [1.529, 6.113, 19.37], [-0.139, 7.649, 19.635], [-0.146, 7.871, 22.017], [1.5, 9.215, 22.354], [1.312, 10.911, 19.209], [-0.379, 12.487, 19.449], [-0.461, 12.578, 21.75], [1.175, 14.013, 22.088], [1.045, 14.974, 20.0], [-0.638, 16.43, 19.979], [-0.786, 17.45, 21.977], [0.831, 18.873, 21.589], [0.549, 19.095, 19.376], [0.254, 21.344, 19.302], [0.189, 21.938, 21.461], [1.829, 23.406, 21.517], [1.888, 23.977, 19.322], [0.107, 25.599, 19.386], [1.99, 20.148, 17.58], [0.182, 17.249, 17.588], [1.337, 13.839, 17.722], [-0.272, 11.234, 17.081], [1.485, 8.597, 17.725], [-0.076, 5.795, 17.342], [1.701, 3.001, 17.323], [0.215, 0.142, 17.422], [1.643, 18.155, 14.8], [3.287, 15.288, 14.8], [1.643, 12.422, 14.8], [3.287, 9.555, 14.8], [1.643, 6.689, 14.8], [3.287, 3.822, 14.8], [1.643, 0.956, 14.8], [3.287, 21.022, 14.8], [1.643, 20.066, 12.213], [0.0, 17.2, 12.213], [1.643, 14.333, 12.213], [0.0, 11.466, 12.213], [1.643, 8.6, 12.213], [0.0, 5.733, 12.213], [1.643, 2.867, 12.213], [0.0, 0.0, 12.213], [1.643, 18.155, 9.595], [3.287, 15.288, 9.595], [1.643, 12.422, 9.595], [3.287, 9.555, 9.595], [1.643, 6.689, 9.595], [3.287, 3.822, 9.595], [1.643, 0.956, 9.595], [3.287, 21.022, 9.595], [1.643, 20.066, 7.053], [0.0, 17.2, 7.053], [1.643, 14.333, 7.053], [0.0, 11.466, 7.053], [1.643, 8.6, 7.053], [0.0, 5.733, 7.053], [1.643, 2.867, 7.053], [0.0, 0.0, 7.053]]}}], "notes_on_the_results": {"notes": ["in the first cell, the contact's top atoms have rearranged, by up to 0.45 Å over the learned potential's relaxation and DFT's, while the slab's underside was held flat, so the barriers and the step in the vacuum level include any change that this makes in the contact", "in the second cell, the contact's top atoms have rearranged, by up to 0.61 Å over the learned potential's relaxation and DFT's, while the slab's underside was held flat, so the barriers and the step in the vacuum level include any change that this makes in the contact", "in the second cell, the atoms of the sheet's lowest plane lie from 1.74 to 2.53 Å over the contact's top plane, and the barriers are means over places that differ by up to 0.60 eV", "a bond in the sheet has changed by over 10%, so the barriers only say where the free sheet's edges would lie"]}, "run_times": ["starting structure from the learned potential PET-MAD, 2 runs (52 to 60 atoms): 60 to 105 s each on 16 vCPUs (AMD EPYC).", "r²SCAN+rVV10 relaxation in our DFT code, 2 runs (52 to 60 atoms): 312 to 503 s each on 16 vCPUs (AMD EPYC).", "r²SCAN+rVV10 single point in our DFT code, 2 runs (52 to 60 atoms): 187 to 282 s each on 16 vCPUs (Intel Xeon).", "r²SCAN+rVV10 single points on the whole and its two parts in our DFT code, 2 runs (52 to 60 atoms): 432 to 438 s each on 16 vCPUs (Intel Xeon)."]}